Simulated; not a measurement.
{"formula": "MnZn3", "space_group": "P6_3/mmc", "property": "magnetic moments under pressure", "method": {"name": "r²SCAN, from cells of slightly less and more volume with the shape and atoms relaxed, at 0 K", "program": "dft", "known_error": "In our tests of r²SCAN on three strongly magnetic metals, the net moment's fall with pressure was within 12% of the measured one in two of them, but three times too small in YFe₂, and in 29 crystals whose d ln m/d ln V was 1 or more, another meta-GGA found no magnetic order in half, and typically differed by a factor of two in the rest."}, "notes": ["The remaining notes are on the crystal's structure and ground state.", "r²SCAN can give a metal moments that are too large, or that the real one lacks, and can choose the wrong order."], "values": {"log_moment_slope_with_log_volume": 0.59, "hydrostatic_bulk_modulus_GPa": 92.5}, "structure": {"cell": {"a": 5.474, "c": 4.309}, "sites": [["Mn", "2c", "1/3", "2/3", 0.25], ["Zn", "6h", 0.8331, 0.6662, 0.25]], "relaxed_in": "r²SCAN", "starting_structure": "a calculated one from the Open Quantum Materials Database"}, "ground_state": {"method": "r²SCAN", "program": "dft", "energy_above_hull_meV_per_atom": 0, "magnetic_order": "ferromagnetic"}, "notes_on_the_results": {"notes": ["With 2% less and more volume (steps of 0.02 in ln V), and the shape and atoms relaxed, in the same magnetic order, the pressure changes by +1.93 and −1.77 GPa, which is a bulk modulus of 92.5 GPa. Each 1% of volume changes a by 0.36% and c by 0.28%.", "The integral of the spin density's size, which is 1.07 μB per atom, changes by −1.22% when squeezed and by +1.15% when stretched, so d ln m/d ln V is 0.59. The net moment changes by −0.060 and +0.055 μB per formula unit."]}, "run_times": {"this_property": ["r²SCAN relaxation in a fixed cell, 7 runs (8 atoms, 972 k-points, spin-polarised): from 8 s (1 step) to 19 s (3 steps) on 16 vCPUs (Intel Xeon), summing to 93 s."]}}